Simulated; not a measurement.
{"formula": "Ba2ErCu3O7", "space_group": "Pmmm", "property": "altermagnetism and spin splitting", "method": {"name": "r²SCAN", "program": "our DFT code", "known_error": "Its classing of a given order agreed with a second analysis for all 137 antiferromagnets in our tests, so it is as sure as the calculated order and structure."}, "notes": ["These values belong to the calculated collinear order, which may well not be the real one, and another order would have others.", "In the calculated order, spins are parallel out to 3.33 Å, and opposed in all of the Cu2–Cu2 pairs at 3.81 Å and in all at 3.86 Å. An element's sites are numbered as they come in the structure. The real crystal's pattern can be another.", "The class leaves out the moments of the 4f electrons that are held in the core, and so holds only while those have no order of their own.", "The remaining notes are on the crystal's structure and ground state.", "Er is calculated as trivalent, with its 4f electrons held in the core, so their moment and levels are left out. Its PAW file is pslibrary's, regenerated with an added f projector that was set by agreement with VASP.", "Without a U, r²SCAN can turn an insulating oxide or halide with moments into a metal.", "r²SCAN can give a metal moments that are too large, or that the real one lacks, and can choose the wrong order."], "values": {"is_altermagnet_without_4f_moments": false, "largest_spin_moment_within_a_sphere_without_4f_moments_μB": 0.43}, "structure": {"cell": {"a": 3.806, "b": 3.858, "c": 11.615}, "sites": [["Ba", "2q", 0, 0, 0.3172], ["Er", "1a", 0, 0, 0], ["Cu", "1h", 0.5, 0.5, 0.5], ["Cu", "2t", 0.5, 0.5, 0.1434], ["O", "1d", 0.5, 0, 0.5], ["O", "2r", 0, 0.5, 0.1199], ["O", "2s", 0.5, 0, 0.1202], ["O", "2t", 0.5, 0.5, 0.3407]], "relaxed_in": "r²SCAN", "starting_structure": "a calculated one from the Materials Project"}, "ground_state": {"method": "r²SCAN", "program": "our DFT code", "energy_above_hull_meV_per_atom": 12, "magnetic_order_without_4f_moments": "antiferromagnetic"}, "notes_on_the_results": {"notes": ["It isn't an altermagnet, since a translation takes one spin's atoms to the other's, which makes the two spins' bands the same at every k-point. None of the orders that were searched is one."]}}